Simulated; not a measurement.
{"formula": "HgWO3F2", "space_group": "P2_1/m", "property": "orbital make-up of the electronic states", "method": {"name": "r²SCAN, with Löwdin's projections of the states", "program": "our DFT code", "known_error": "In our tests on 61 crystals, our DFT code and VASP agreed within 0.05 eV on a centre and 1 point on a share nine times in ten, but another choice of orbitals often changes a share by 10 to 60% of itself, and typically moves a centre by 0.1 eV, or by 0.3 for an early metal's d and 0.7 for a metal's p."}, "notes": ["Our DFT code projects the states on free atoms' orbitals, made orthogonal by Löwdin's method, and our own script averages over energy, so counts and shares are approximate.", "A shell's centre is the mean energy of the middle 80% of its filled states, over all its element's atoms, and its marks are the means around their 10% and 90% points. Its count includes its share of the bonds, so a formally empty shell has one too.", "What a shell has below the lowest energy that is counted, as in the 2s bands of N, O and F, is left out, so its count can be short.", "Energies are from the valence-band top, and states are counted down to −12 eV, or −17 for Hg 5d. A shell may have gaps between its marks, so its centre is a mean and needn't be a level. Weight in a distant band can pull a mark far out, and the centre too.", "The shares of the highest filled and the lowest empty state are means over any states that are degenerate with them. Those within 0.3 eV can differ, since a flatter band nearby can outweigh that state.", "The rest of the states lies in shells that aren't named, such as most elements' outer s, or in no orbital, as between the atoms. Most metals' empty p shells aren't projected on, so their neighbours' counts and shares take in part of that weight.", "These states are calculated without spin–orbit coupling, which would split Hg 5d and W 5d.", "The remaining notes are on the crystal's structure and ground state.", "In a wide-gap oxide of Ti, V, Nb, Ta, Mo or W, the gap in r²SCAN is typically 0 to 15% below the measured edge of absorption, by our tests.", "With spin–orbit coupling a gap in r²SCAN is usually too narrow, so it needn't be nearer the real one than the gap without."], "caution": "The crystal's structure or ground state is in some doubt; see the notes after the results.", "values": {"filled_shells": {"Hg 5d": {"electrons_per_atom": 9.7, "centre_eV": -4.44, "lower_mark_eV": -5.9, "upper_mark_eV": -1.8}, "W 5d": {"electrons_per_atom": 3.0, "centre_eV": -4.14, "lower_mark_eV": -6.2, "upper_mark_eV": -2.0}, "O 2p": {"electrons_per_atom": 4.9, "centre_eV": -2.39, "lower_mark_eV": -5.8, "upper_mark_eV": -0.4}, "F 2p": {"electrons_per_atom": 5.6, "centre_eV": -3.0, "lower_mark_eV": -5.1, "upper_mark_eV": -1.3}}, "shares_within_0.3_eV_of_the_valence_band_top_percent": {"O 2p": 83, "F 2p": 8, "Hg 5d": 8, "the rest": 2}, "shares_within_0.3_eV_of_the_conduction_band_bottom_percent": {"W 5d": 49, "O 2p": 20, "F 2p": 3, "Hg 5d": 2, "the rest": 26}, "shares_of_the_highest_filled_state_percent": {"O 2p": 81, "F 2p": 10, "Hg 5d": 7, "the rest": 1}, "shares_of_the_lowest_empty_state_percent": {"W 5d": 45, "O 2p": 15, "Hg 5d": 3, "F 2p": 2, "the rest": 36}}, "structure": {"cell": {"a": 3.825, "b": 10.562, "c": 5.589, "beta": 108.62}, "sites": [["Hg", "2a", 0, 0, 0], ["W", "2e", 0.3122, 0.25, 0.5089], ["O", "2e", 0.8007, 0.25, 0.5545], ["O", "4f", 0.1776, 0.1209, 0.2938], ["F", "4f", 0.4056, 0.1288, 0.7985]], "relaxed_in": "r²SCAN", "starting_structure": "a calculated one from the Open Quantum Materials Database"}, "ground_state": {"method": "r²SCAN", "program": "our DFT code", "energy_above_hull_meV_per_atom": 0, "magnetic_order": "none"}, "notes_on_the_results": {"notes": ["The remaining notes are on the crystal's structure and ground state.", "The crystal's relaxation moved far from the starting structure."]}, "run_times": {"this_property": ["Our DFT code, r²SCAN single point with density of states (14 atoms, 105 k-points, 990-point k-mesh for the density of states): 63 s on 16 vCPUs (Intel Xeon)."]}}